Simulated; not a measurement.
{"formula": "RbCoRuCl6", "space_group": "C2", "property": "effective masses", "method": {"name": "r²SCAN+U+rVV10 without spin–orbit coupling or phonons, as the bare bands' conductivity masses, averaged over each edge's carriers at 300 K", "program": "The DFT code and BoltzTraP2 26.3.1"}, "notes": ["A carrier's mass is the harmonic mean over directions.", "The distance to the next band is the least at one k-point, among the states within 0.1 eV of the edge.", "The moments are held in their order, which a real crystal may have lost at 300 K. Another order, even of nearly the same energy, can halve or double a heavy mass.", "Values are capped at 50 mₑ. A heavier mass is only rough, and the interpolation's noise can make it far too light.", "These masses can depend strongly on the U, and with the same U two codes differed by a quarter in one of our tests. Real carriers in such a crystal may hop as small polarons, which are left out.", "The remaining notes are on the crystal's structure and ground state.", "The crystal's structure is within 0.1 Å of space group P312.", "r²SCAN+U+rVV10 can choose the wrong magnetic order, or give one to a crystal that really has none.", "With a U, an order of the d orbitals can distort a crystal far more than it really does."], "caution": "Some of these results are doubtful; see the notes after them.", "values": {"electron_mass_mₑ": 33, "electron_masses_by_direction_mₑ": {"along a": 12, "along b": "over 50", "along c": "over 50"}, "electron_density_of_states_mass_mₑ": 12, "effective_density_of_conduction_states_at_300_K_per_cm3": 1e+21, "distance_to_the_next_conduction_band_of_its_spin_eV": 1.29, "hole_mass_mₑ": 11, "hole_masses_by_direction_mₑ": {"at 5° from a": 4.9, "at 5° from the normal to the ab plane": 28, "along b": 44}, "hole_density_of_states_mass_mₑ": 8.4, "effective_density_of_valence_states_at_300_K_per_cm3": 6.1e+20, "distance_to_the_next_valence_band_of_its_spin_eV": 0.01}, "structure": {"cell": {"a": 6.212, "b": 10.74, "c": 7.334, "beta": 90.46}, "sites": [["Rb", "2a", 0, 0, 0], ["Co", "2b", 0, 0.6691, 0.5], ["Ru", "2b", 0, 0.3334, 0.5], ["Cl", "4c", 0.1293, 0.4975, 0.689], ["Cl", "4c", 0.1737, 0.1872, 0.6869], ["Cl", "4c", 0.1869, 0.8223, 0.6853]], "relaxed_in": "r²SCAN+U+rVV10 (U = 2.3 eV on Co)", "starting_structure": "a calculated one from the Alexandria database"}, "ground_state": {"method": "r²SCAN+U+rVV10", "program": "dft", "energy_above_hull_meV_per_atom": 50, "magnetic_order": "antiferromagnetic", "kind_of_order_is_decided_in_this_method": false}, "notes_on_the_results": {"notes": ["Electrons: 12.5 mₑ along a, 110 along b and 310 along c, with a harmonic mean of 32.5. Their density-of-states mass, with all bands and valleys, is 12.0 mₑ. At the edge's own wavevector, the next band of its spin lies 1.39 eV higher. Among the states within 0.1 eV of the edge, that vertical distance falls to about 1.29 eV.", "The gap of these bands, 0.64 eV, is well under HSE06's, 2.11, but HSE06 can overstate the gaps of such compounds, so either may be the nearer.", "The magnetic cell is twice as large as the crystal's primitive cell. That folds the bands, so the next band can be the same one, brought from another wavevector.", "The remaining notes are on the crystal's structure and ground state.", "The crystal's relaxation began in space group P312 with 9 atoms in the primitive cell, and didn't keep that symmetry.", "The magnetic order is undecided, since the lowest states are too close to rank with confidence.", "The gap depends on the order: in r²SCAN+U+rVV10 and on the same k-points, another state, with a net moment of 2.0 μB per formula unit, has a gap that is 0.12 eV narrower.", "The crystal has moments on Ru, which has no U, and in our tests on such compounds the gap in r²SCAN+U+rVV10 was typically a third of HSE06's.", "The ground state leaves out spin–orbit coupling, which is strong on Ru, and can change or remove the moments, and with them the order and any gap."], "on_the_method": {"known_error": "We have no test on magnets or on bands as narrow as its electrons' and holes', whose masses depend strongly on the functional and the U, and whose real carriers often hop as small polarons."}}, "run_times": {"this_property": ["r²SCAN+U+rVV10 single point with band energies, 4 runs (18 atoms, 80 k-points, spin-polarised): from 50 s (bands at 39 k-points) to 4.2 min (bands at 320 k-points) on 16 vCPUs (Intel Xeon), summing to 8.7 min.", "BoltzTraP2, band interpolation and Boltzmann transport (18 atoms, 10 bands, 148 irreducible k-points): 5 s on 4 vCPUs (Intel Xeon).", "Together these used 2.3 vCPU-hours."]}}